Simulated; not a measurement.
{"formula": "CsPO3", "space_group": "Pnma", "property": "infrared spectrum", "method": {"name": "r²SCAN, from the harmonic vibrations at Γ and the Born charges", "program": "dft", "known_error": "In our tests of r²SCAN on 200 measured infrared and Raman lines of 41 crystals, half of the frequencies were within 1.6% and nine in ten within 7%, soft ones worst, but no intensity was compared with a measurement."}, "notes": ["By symmetry, the optical modes are 9Ag + 6B1g + 9B2g + 6B3g, seen in Raman spectra alone; 8B1u + 5B2u + 8B3u, seen in infrared spectra alone; and 6Au, seen in neither.", "Only a few kinds of bond are examined in naming a mode's motion, so it may also stretch others.", "The lines are at their harmonic, transverse frequencies, and a negative one is imaginary. Stability away from Γ wasn't calculated. Intensities are areas, averaged over directions and for a mole of the formula as it's written. A relative one has the largest as 100, and is null where symmetry forbids the line. Brackets give the direction of the field that is absorbed. Only the main shares of the kinetic energy are given.", "The remaining notes are on the crystal's structure and ground state.", "The gap in r²SCAN is typically 20 to 30% too narrow, by our tests."], "caution": "Some of these results are doubtful; see the notes after them.", "values": {"infrared_active_lines": 21, "strongest_line_cm-1": null, "as_calculated_for_the_unstable_structure": {"strongest_line_cm-1": 1250, "its_intensity_km_per_mol": 672, "total_intensity_km_per_mol": 2771, "highest_polar_longitudinal_frequency_cm-1": 1308, "lines": [{"frequency_cm-1": -41, "symmetry": "B2u (∥ b)", "relative_intensity": 0, "raman_active": false, "kinetic_energy": "O 95%"}, {"frequency_cm-1": -18, "symmetry": "B1g", "relative_intensity": null, "raman_active": true, "kinetic_energy": "O 86%"}, {"frequency_cm-1": -9, "symmetry": "Au", "relative_intensity": null, "raman_active": false, "kinetic_energy": "Cs 62%, O 31%"}, {"frequency_cm-1": 23, "symmetry": "Ag", "relative_intensity": null, "raman_active": true, "kinetic_energy": "Cs 63%, O 22%, P 15%"}, {"frequency_cm-1": 38, "symmetry": "B1g", "relative_intensity": null, "raman_active": true, "kinetic_energy": "Cs 58%, O 33%"}, {"frequency_cm-1": 41, "symmetry": "B3g", "relative_intensity": null, "raman_active": true, "kinetic_energy": "Cs 62%, O 31%"}, {"frequency_cm-1": 44, "symmetry": "B2g", "relative_intensity": null, "raman_active": true, "kinetic_energy": "Cs 83%"}, {"frequency_cm-1": 57, "symmetry": "B1u (∥ c)", "relative_intensity": 0, "raman_active": false, "kinetic_energy": "Cs 98%"}, {"frequency_cm-1": 58, "symmetry": "Ag", "relative_intensity": null, "raman_active": true, "kinetic_energy": "Cs 100%"}, {"frequency_cm-1": 61, "symmetry": "B2g", "relative_intensity": null, "raman_active": true, "kinetic_energy": "Cs 98%"}, {"frequency_cm-1": 62, "symmetry": "B3u (∥ a)", "relative_intensity": 0, "raman_active": false, "kinetic_energy": "Cs 96%"}, {"frequency_cm-1": 76, "symmetry": "B1u (∥ c)", "relative_intensity": 5, "raman_active": false, "kinetic_energy": "O 39%, Cs 39%, P 22%"}, {"frequency_cm-1": 82, "symmetry": "B2g", "relative_intensity": null, "raman_active": true, "kinetic_energy": "O 49%, P 32%, Cs 19%"}, {"frequency_cm-1": 91, "symmetry": "Au", "relative_intensity": null, "raman_active": false, "kinetic_energy": "O 61%, Cs 33%"}, {"frequency_cm-1": 95, "symmetry": "B3g", "relative_intensity": null, "raman_active": true, "kinetic_energy": "O 59%, Cs 35%"}, {"frequency_cm-1": 95, "symmetry": "Ag", "relative_intensity": null, "raman_active": true, "kinetic_energy": "Cs 37%, O 36%, P 27%"}, {"frequency_cm-1": 97, "symmetry": "B3u (∥ a)", "relative_intensity": 4, "raman_active": false, "kinetic_energy": "Cs 39%, O 35%, P 26%"}, {"frequency_cm-1": 101, "symmetry": "B2u (∥ b)", "relative_intensity": 8, "raman_active": false, "kinetic_energy": "O 45%, Cs 35%, P 21%"}, {"frequency_cm-1": 102, "symmetry": "B1g", "relative_intensity": null, "raman_active": true, "kinetic_energy": "O 43%, Cs 38%, P 18%"}, {"frequency_cm-1": 123, "symmetry": "Au", "relative_intensity": null, "raman_active": false, "kinetic_energy": "O 91%"}, {"frequency_cm-1": 125, "symmetry": "B3g", "relative_intensity": null, "raman_active": true, "kinetic_energy": "O 94%"}, {"frequency_cm-1": 200, "symmetry": "Ag", "relative_intensity": null, "raman_active": true, "kinetic_energy": "O 84%, P 15%"}, {"frequency_cm-1": 209, "symmetry": "B3u (∥ a)", "relative_intensity": 2, "raman_active": false, "kinetic_energy": "O 82%, P 15%"}, {"frequency_cm-1": 275, "symmetry": "B1u (∥ c)", "relative_intensity": 0, "raman_active": false, "kinetic_energy": "O 86%"}, {"frequency_cm-1": 275, "symmetry": "B2g", "relative_intensity": null, "raman_active": true, "kinetic_energy": "O 86%"}, {"frequency_cm-1": 279, "symmetry": "B2u (∥ b)", "relative_intensity": 0, "raman_active": false, "kinetic_energy": "O 100%"}, {"frequency_cm-1": 282, "symmetry": "B1g", "relative_intensity": null, "raman_active": true, "kinetic_energy": "O 100%"}, {"frequency_cm-1": 392, "symmetry": "Ag", "relative_intensity": null, "raman_active": true, "kinetic_energy": "O 89%"}, {"frequency_cm-1": 394, "symmetry": "Au", "relative_intensity": null, "raman_active": false, "kinetic_energy": "O 84%, P 16%"}, {"frequency_cm-1": 394, "symmetry": "B3g", "relative_intensity": null, "raman_active": true, "kinetic_energy": "O 84%, P 16%"}, {"frequency_cm-1": 396, "symmetry": "B3u (∥ a)", "relative_intensity": 12, "raman_active": false, "kinetic_energy": "O 87%"}, {"frequency_cm-1": 419, "symmetry": "Au", "relative_intensity": null, "raman_active": false, "kinetic_energy": "O 78%, P 22%"}, {"frequency_cm-1": 419, "symmetry": "B3g", "relative_intensity": null, "raman_active": true, "kinetic_energy": "O 79%, P 21%"}, {"frequency_cm-1": 443, "symmetry": "B1u (∥ c)", "relative_intensity": 10, "raman_active": false, "kinetic_energy": "O 88%"}, {"frequency_cm-1": 449, "symmetry": "B2g", "relative_intensity": null, "raman_active": true, "kinetic_energy": "O 92%"}, {"frequency_cm-1": 501, "symmetry": "Ag", "relative_intensity": null, "raman_active": true, "kinetic_energy": "O 55%, P 45%"}, {"frequency_cm-1": 503, "symmetry": "B3u (∥ a)", "relative_intensity": 58, "raman_active": false, "kinetic_energy": "O 57%, P 43%"}, {"frequency_cm-1": 530, "symmetry": "B2u (∥ b)", "relative_intensity": 7, "raman_active": false, "kinetic_energy": "O 83%, P 17%"}, {"frequency_cm-1": 530, "symmetry": "B1g", "relative_intensity": null, "raman_active": true, "kinetic_energy": "O 84%, P 16%"}, {"frequency_cm-1": 583, "symmetry": "B1u (∥ c)", "relative_intensity": 8, "raman_active": false, "kinetic_energy": "O 64%, P 36%"}, {"frequency_cm-1": 590, "symmetry": "B2g", "relative_intensity": null, "raman_active": true, "kinetic_energy": "O 63%, P 37%"}, {"frequency_cm-1": 622, "symmetry": "Ag", "relative_intensity": null, "raman_active": true, "kinetic_energy": "O 52%, P 48%"}, {"frequency_cm-1": 626, "symmetry": "B3u (∥ a)", "relative_intensity": 7, "raman_active": false, "kinetic_energy": "O 52%, P 48%"}, {"frequency_cm-1": 741, "symmetry": "B1u (∥ c)", "relative_intensity": 5, "raman_active": false, "kinetic_energy": "P 68%, O 32%", "motion": "stretches P–O"}, {"frequency_cm-1": 744, "symmetry": "B2g", "relative_intensity": null, "raman_active": true, "kinetic_energy": "P 64%, O 36%", "motion": "stretches P–O"}, {"frequency_cm-1": 861, "symmetry": "B3u (∥ a)", "relative_intensity": 80, "raman_active": false, "kinetic_energy": "O 90%", "motion": "stretches P–O"}, {"frequency_cm-1": 861, "symmetry": "Ag", "relative_intensity": null, "raman_active": true, "kinetic_energy": "O 90%", "motion": "stretches P–O"}, {"frequency_cm-1": 1007, "symmetry": "B1u (∥ c)", "relative_intensity": 36, "raman_active": false, "kinetic_energy": "O 92%", "motion": "stretches P–O"}, {"frequency_cm-1": 1021, "symmetry": "B2g", "relative_intensity": null, "raman_active": true, "kinetic_energy": "O 98%", "motion": "stretches P–O"}, {"frequency_cm-1": 1076, "symmetry": "B1u (∥ c)", "relative_intensity": 66, "raman_active": false, "kinetic_energy": "O 74%, P 26%", "motion": "stretches P–O"}, {"frequency_cm-1": 1132, "symmetry": "B2g", "relative_intensity": null, "raman_active": true, "kinetic_energy": "O 65%, P 35%", "motion": "stretches P–O"}, {"frequency_cm-1": 1143, "symmetry": "Ag", "relative_intensity": null, "raman_active": true, "kinetic_energy": "O 71%, P 29%", "motion": "stretches P–O"}, {"frequency_cm-1": 1144, "symmetry": "B3u (∥ a)", "relative_intensity": 4, "raman_active": false, "kinetic_energy": "O 71%, P 29%", "motion": "stretches P–O"}, {"frequency_cm-1": 1241, "symmetry": "Au", "relative_intensity": null, "raman_active": false, "kinetic_energy": "O 54%, P 46%", "motion": "stretches P–O"}, {"frequency_cm-1": 1247, "symmetry": "B3g", "relative_intensity": null, "raman_active": true, "kinetic_energy": "O 54%, P 46%", "motion": "stretches P–O"}, {"frequency_cm-1": 1250, "symmetry": "B2u (∥ b)", "relative_intensity": 100, "raman_active": false, "kinetic_energy": "O 54%, P 46%", "motion": "stretches P–O"}, {"frequency_cm-1": 1255, "symmetry": "B1g", "relative_intensity": null, "raman_active": true, "kinetic_energy": "O 54%, P 46%", "motion": "stretches P–O"}]}}, "structure": {"cell": {"a": 4.588, "b": 6.522, "c": 13.247}, "sites": [["Cs", "4c", 0.2164, 0.25, 0.0969], ["P", "4c", 0.334, 0.25, 0.8219], ["O", "4c", 0.1724, 0.25, 0.7137], ["O", "8d", 0.2212, 0.5531, 0.3753]], "relaxed_in": "r²SCAN", "starting_structure": "a calculated one from the Materials Cloud three-dimensional crystals database, as copied in the data set Massive Atomic Diversity"}, "ground_state": {"method": "r²SCAN", "program": "dft", "energy_above_hull_meV_per_atom": 13, "magnetic_order": "none"}, "notes_on_the_results": {"notes": ["No line or strength counts as a value, since the structure is unstable.", "The Born charges, as means over directions and each element's atoms, are 1.33 for Cs, 3.37 for P and −1.57 for O. A line's dipole needn't follow from the mean Born charges, since their principal values run from −3.34 to −0.89 for O.", "An imaginary frequency means that in r²SCAN the crystal would distort along that vibration. Moving the atoms along the vibration at 41i cm⁻¹ would lower the space group to Pna2_1.", "The remaining notes are on the crystal's structure and ground state.", "The crystal lies 13 meV per atom above another structure of this formula, one from the Materials Project in space group P2_1/c."]}, "run_times": {"this_property": ["r²SCAN DFPT Γ-point phonons, permittivity and Born charges with their ground state (20 atoms, 24 k-points, further k-points of its own for the field's response): 34 s on 16 vCPUs (AMD EPYC)."]}}